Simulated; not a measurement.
{"formula": "RbVO2(HPO4)", "space_group": "Pbca", "property": "effective masses", "method": {"name": "r²SCAN without spin–orbit coupling or phonons, as the bare bands' conductivity masses, averaged over each edge's carriers at 300 K", "program": "The DFT code and BoltzTraP2 26.3.1"}, "notes": ["A carrier's mass is the harmonic mean over directions.", "The distance to the next band is the least at one k-point, among the states within 0.1 eV of the edge.", "A density-of-states mass gives the effective density of states at 300 K, and can lie under the conductivity mass where a band isn't parabolic.", "Values are capped at 50 mₑ. A heavier mass is only rough, and the interpolation's noise can make it far too light.", "The remaining notes are on the crystal's structure and ground state.", "In a chromate or an alkali metal's vanadate, the gap in r²SCAN can be too wide, as four were by 15 to 23% in our tests."], "caution": "Some of these results are doubtful; see the notes after them.", "structure": {"cell": {"a": 6.739, "b": 9.41, "c": 17.537}, "sites": [["Rb", "8c", 0.2332, 0.1885, 0.1039], ["V", "8c", 0.0195, 0.5441, 0.7575], ["H", "8c", 0.2237, 0.1056, 0.4509], ["P", "8c", 0.2039, 0.1069, 0.9023], ["O", "8c", 0.0263, 0.1233, 0.2697], ["O", "8c", 0.0331, 0.0528, 0.8512], ["O", "8c", 0.1022, 0.6167, 0.8549], ["O", "8c", 0.1521, 0.2434, 0.9415], ["O", "8c", 0.2229, 0.0981, 0.7253], ["O", "8c", 0.2361, -0.006, 0.9669]], "relaxed_in": "r²SCAN", "starting_structure": "a calculated one from the Materials Project"}, "values": {"electron_mass_mₑ": 5.0, "electron_masses_by_direction_mₑ": {"along a": 1.7, "along c": "over 50", "along b": "over 50"}, "electron_density_of_states_mass_mₑ": 14, "effective_density_of_conduction_states_at_300_K_per_cm3": 1.3e+21, "conduction_bottom_at": "Γ", "distance_to_the_next_conduction_band_eV": 0.0, "hole_mass_mₑ": 12, "hole_masses_by_direction_mₑ": {"along b": 6.7, "along a": 13, "along c": 31}, "hole_density_of_states_mass_mₑ": 8.6, "effective_density_of_valence_states_at_300_K_per_cm3": 6.3e+20, "valence_top_at": "Γ", "distance_to_the_next_valence_band_eV": 0.0}, "ground_state": {"method": "r²SCAN", "program": "dft", "energy_above_hull_meV_per_atom": 0, "magnetic_order": "none"}, "notes_on_the_results": {"notes": ["Electrons, whose edge lies at Γ: 1.67 mₑ along a, 1200 along c and 8500 along b, with a harmonic mean of 5.01. Their density-of-states mass, with all bands and valleys, is 14.1 mₑ. Four bands meet at the edge, to within 5 meV."], "on_the_method": {"known_error": "We have no test on bands as narrow as its electrons' and holes', whose masses depend strongly on the functional, and whose real carriers often hop as small polarons."}}, "run_times": {"this_property": ["r²SCAN single point with band energies, 6 runs (80 atoms, 8 k-points): from 7 s (bands at 1 k-point) to 3.9 min (bands at 320 k-points) on 16 vCPUs (AMD EPYC), summing to 8.5 min.", "BoltzTraP2, band interpolation and Boltzmann transport (80 atoms, 26 bands, 92 irreducible k-points): 5 s on 4 vCPUs (AMD EPYC).", "Together these used 2.3 vCPU-hours."]}}